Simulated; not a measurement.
{"formula": "Pr3BiO6", "space_group": "R-3", "property": "band gap", "method": {"name": "HSE06, without phonons or spin–orbit coupling, but for the values that name the coupling", "program": "Our DFT code (and our DFT code for the ground state's spin–orbit coupling)", "known_error": "In our tests on 56 compounds of Tl, Pb or Bi, HSE06 without spin–orbit coupling missed the measured gap by 0.5 eV on average, and was usually too wide."}, "notes": ["HSE06's band edges were sought on its k-mesh, at points where the ground state's bands lie at or near their edges, and where its own levels pointed to a narrower gap. So a place that symmetry doesn't fix is usually taken from those bands, and is only rough.", "Real 4f levels can lie within the gap, and absorb light below it.", "In our tests on 16 gaps under 4 eV, HSE06 with the coupling was 0.2 eV narrower than measured on average, and it can be 1 eV narrower in an ionic crystal.", "Coordinates of k are in the reciprocal axes of the conventional cell.", "The remaining notes are on the crystal's structure and ground state.", "Pr is calculated as trivalent, with its 4f electrons held in the core, so their moment and levels are left out. Its PAW file is pslibrary's, regenerated with an added f projector that was set by agreement with VASP.", "Pr's filled 4f level can really lie above the anions' bands, and narrow the gap greatly. Pr₂O₃'s measured optical gap is 3.9 eV (quoted by Boust et al., arXiv:2110.00400), while in our test HSE06 gave 5.3 with Pr's 4f shell frozen."], "values": {"band_gap_eV": 3.78, "gap_type": "indirect", "valence_top_at": "near k = (0, 0, 1)", "conduction_bottom_at": "near k = (0, 0, 0.49)", "least_direct_gap_eV": 3.85, "least_direct_gap_at": "zone-boundary point k = (0.5, 0.5, 0)", "band_gap_with_spin_orbit_eV": 3.42, "least_direct_gap_with_spin_orbit_eV": 3.43}, "structure": {"cell": {"a": 10.163, "c": 11.876}, "sites": [["Pr", "18f", 0.0387, 0.2653, 0.2092], ["Bi", "3a", 0, 0, 0], ["Bi", "3b", 0, 0, 0.5], ["O", "18f", 0.0264, 0.2198, 0.4047], ["O", "18f", 0.0281, 0.187, 0.8695]], "relaxed_in": "r²SCAN", "starting_structure": "a calculated one from the Alexandria database"}, "ground_state": {"method": "r²SCAN", "program": "Our DFT code, and our DFT code for spin–orbit coupling", "energy_above_hull_meV_per_atom": 55, "band_gap_eV": 3.08, "band_gap_with_spin_orbit_eV": 2.72, "magnetic_order_without_4f_moments": "none"}, "notes_on_the_results": {"notes": ["At their nearest, the two edges' k-points lie 0.27 Å⁻¹ apart.", "The gap with spin–orbit coupling is HSE06's, less the 0.36 eV that the coupling takes from the gap in r²SCAN on this structure. That is only an estimate. The least direct gap with it is estimated in the same way. HSE06 itself wasn't run with the coupling, which the build that ran it can't add with 4f electrons in the core.", "The remaining notes are on the crystal's structure and ground state.", "The earlier builds can't add it with PAW files that hold 4f electrons in the core. The two runs' gaps are 2.74 eV with the coupling and 3.10 eV without it, and the gap that is given adds that change to the ground state's own."]}, "run_times": {"this_property": ["Our DFT code, HSE06 single point with band energies (20 atoms, 3×3×3 k-mesh, bands at 5 k-points): 98 s on 16 vCPUs (AMD EPYC)."]}}